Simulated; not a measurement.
{"formula": "HfSiO4", "space_group": "I4_1/a", "property": "dielectric response", "method": {"name": "r²SCAN perturbation theory, at 0 K", "program": "dft", "known_error": "In our tests against measurements, in r²SCAN, electronic permittivities under 5, in transition metals' compounds, were typically 10% off (4 crystals), and static ones under 20 were 4% off (85, mostly measured at room temperature)."}, "notes": ["The indices and the reflectance, at normal incidence, hold well below the gap and above the vibrations, and the polarisability is by Clausius and Mossotti's relation. A single permittivity is a mean over directions, and the single index and the reflectance follow from the mean electronic permittivity. The principal indices are listed lowest first, and the birefringence is their spread.", "Tensors have x along a and y in the plane of a and b, and a Born tensor is that of the atom at its site's listed position, with a row for each direction of the field.", "The listed frequencies are harmonic, at Γ and transverse, with each degenerate set given once. Stability away from Γ wasn't calculated.", "The values leave out spin–orbit coupling.", "The remaining notes are on the crystal's structure and ground state.", "The gap in r²SCAN is typically 20 to 30% too narrow, by our tests."], "structure": {"origin_choice": 2, "cell": {"a": 4.72, "c": 10.461}, "sites": [["Hf", "4a", 0, 0.25, 0.125], ["Si", "4b", 0, 0.25, 0.625], ["O", "16f", 0.1577, 0.0103, 0.2975]], "relaxed_in": "r²SCAN", "starting_structure": "a calculated one from the Alexandria database"}, "values": {"static_permittivity": 14.0, "electronic_permittivity": 4.02, "ionic_permittivity": 9.96, "refractive_index": 2.01, "principal_refractive_indices": [1.997, 2.01, 2.01], "birefringence": 0.013, "reflectance_below_the_gap": 0.112, "electronic_polarisability_Å3_per_formula_unit": 6.98, "static_permittivity_tensor": [[14.5, 0, 0], [0, 14.5, 0], [0, 0, 12.9]], "electronic_permittivity_tensor": [[4.04, 0, 0], [0, 4.04, 0], [0, 0, 3.99]], "born_charges_e": [{"site": "Hf", "mean": 5.01, "tensor": [[4.98, -0.1, 0], [0.1, 4.98, 0], [0, 0, 5.08]]}, {"site": "Si", "mean": 3.88, "tensor": [[4.15, 0.06, 0], [-0.06, 4.15, 0], [0, 0, 3.36]]}, {"site": "O", "mean": -2.22, "tensor": [[-2.28, -0.51, -0.33], [-0.53, -2.28, 0.39], [-0.19, 0.32, -2.11]]}], "infrared_active_frequencies_cm-1": [231, 234, 352, 363, 499, 608, 800, 852], "permittivity_that_each_adds": [4.62, 1.44, 0.61, 0.95, 0.8, 0.37, 0.21, 0.95], "other_optical_frequencies_cm-1": [151, 180, 298, 334, 341, 403, 411, 460, 471, 561, 613, 640, 840, 854, 867, 900], "highest_polar_longitudinal_frequency_cm-1": 1025}, "measured": ["Measured on HfSiO4 (phase not stated): electronic permittivity 3.8.", "Measured on HfSiO4 (I41/amd): highest zone-centre phonon 1022 cm⁻¹ (powder, Raman spectroscopy).", "Measured on HfSiO4 (I41/amd): highest zone-centre phonon 1018 cm⁻¹ (Raman spectroscopy).", "Measured on HfSiO4 (amorphous): static permittivity 15."], "ground_state": {"method": "r²SCAN", "program": "dft", "energy_above_hull_meV_per_atom": 71, "magnetic_order": "none"}, "notes_on_the_results": {"notes": ["Of the 9.96 that the ions add to the mean permittivity, 4.62 comes from the vibration at 231 cm⁻¹ (kinetic energy 76% O and 22% Hf), 1.44 from that at 234 cm⁻¹ (38% O, 33% Hf and 29% Si) and 0.95 from that at 363 cm⁻¹ (76% O and 23% Si). The polar vibrations' mean frequency, weighted by what each adds and taken over inverse squares, is 276 cm⁻¹.", "The lowest optical vibration's kinetic energy is 96% Hf, and the highest one's 68% O and 32% Si.", "The structure's symmetry forbids piezoelectricity.", "The remaining notes are on the crystal's structure and ground state.", "The crystal lies 71 meV per atom above another structure of this formula, a measured one (COD 9000852) in space group I4_1/amd."]}, "run_times": {"this_property": ["r²SCAN DFPT Γ-point phonons, permittivity and Born charges with their ground state (12 atoms, 75 k-points, further k-points of its own for the field's response): 17 s on 16 vCPUs (Intel Xeon)."]}}